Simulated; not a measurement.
{"formula": "AgBiMnCl6", "space_group": "P-31c", "property": "refractive index and optical absorption", "method": {"name": "r²SCAN+U+rVV10 by independent particles, moved to HSE06's gap, without excitons, local fields, phonons or spin–orbit coupling", "program": "dft", "known_error": "We have no test on magnets, and in our tests on 54 other crystals with direct gaps over 1.2 eV, it missed the refractive index measured below the gap by 3% on average."}, "notes": ["In a magnet one shift for all transitions is crude, and those within an ion's own shell, which colour many such crystals, are missing. If p, d or f levels of Bi form a band edge, spin–orbit coupling mixes them, which can brighten a weak or forbidden transition, though not one that parity forbids, and can shrink the spread between polarisations.", "Spin–orbit coupling, which is left out, narrows the band gap by an estimated 0.75 eV, and may move the onsets by as much.", "The onsets share the error of HSE06's gap. In our tests on 44 magnetic insulators of 3d metals, HSE06 missed the measured gap, mostly an edge of absorption, by 0.7 eV on average, and was usually too wide.", "Coordinates of k are in the reciprocal axes of the conventional cell.", "The remaining notes are on the crystal's structure and ground state.", "In our tests on five chlorides and bromides, the gap in r²SCAN with a U was up to 1.5 eV too narrow.", "With spin–orbit coupling a gap in r²SCAN+U+rVV10 is usually too narrow, so it needn't be nearer the real one than the gap without.", "r²SCAN+U+rVV10 can choose the wrong magnetic order, or give one to a crystal that really has none."], "structure": {"cell": {"a": 6.663, "c": 11.822}, "sites": [["Ag", "2b", 0, 0, 0], ["Bi", "2c", "1/3", "2/3", 0.25], ["Mn", "2d", "2/3", "1/3", 0.25], ["Cl", "12i", 0.0208, 0.3558, 0.6259]], "relaxed_in": "r²SCAN+U+rVV10 (U = 1.7 eV on Mn)", "starting_structure": "a calculated one from the Alexandria database"}, "values": {"refractive_index_at_long_wavelengths": 2.02, "electronic_permittivity": 4.09, "refractive_index_at_589_nm": 2.09, "refractive_index_at_589_nm_by_polarisation": {"across c": 2.11, "along c": 2.05}, "birefringence_at_long_wavelengths": 0.049, "birefringence_at_589_nm": 0.053, "abbe_number": 21, "onset_of_direct_absorption_at_1_per_μm_eV": 4.2, "onset_above_band_gap_eV": 0.18, "onset_of_direct_absorption_at_10_per_μm_eV": 4.56, "direct_absorption_at_589_nm_per_μm": 0, "efficiency_of_an_ideal_solar_cell_0.5_μm_thick_by_direct_absorption_percent": 0.0}, "ground_state": {"method": "r²SCAN+U+rVV10", "program": "dft", "energy_above_hull_meV_per_atom": 11, "magnetic_order": "antiferromagnetic"}, "notes_on_the_results": {"notes": ["Every transition is moved up by 0.84 eV, which makes the least direct gap 4.09 eV, as in HSE06. The band gap in HSE06 is 4.03 eV, and without phonons nothing is absorbed between the two.", "The transition across r²SCAN+U+rVV10's least direct gap, at a point near k = (0, 0, 0.17), is weak: its Kane energy 2|p|²/m is 0.21 eV, as a mean over polarisations (0.32 across c and 0.00 along c). The first transition at that point whose mean Kane energy is 1 eV or more lies 0.91 eV higher.", "Some polarisation reaches 1 per μm at 4.15 eV, and at 4.31 eV all of them do, a spread of 0.15 eV. By axis, it is first reached at 4.15 eV across c and 4.31 eV along c.", "Up to 11 eV, the mean ε₂, smoothed by 0.1 eV, has peaks of 4.5 at 5.4 eV and 5.2 at 6.8 eV."]}, "run_times": {"this_property": ["HSE06 single point with band energies (18 atoms, 18 k-points, bands at 7 k-points, spin-polarised): 97 s on 16 vCPUs (Intel Xeon).", "r²SCAN+U+rVV10 single point with independent-particle optics (18 atoms, 144 k-points, 184 bands, k·p interpolation between the k-points, spin-polarised): 2.6 min on 16 vCPUs (Intel Xeon).", "r²SCAN+U+rVV10 single point with independent-particle optics (18 atoms, 144 k-points, 1 k-point for the optics, 47 empty bands, spin-polarised): 77 s on 16 vCPUs (Intel Xeon).", "Together these used 89 vCPU-minutes."]}}